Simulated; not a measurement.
{"material": "amorphous Si₆₆Al₁₇B₁₇ oxynitride with 54% N", "nominal_atomic_percent": {"Al": 6.96, "B": 6.96, "N": 31.88, "O": 27.15, "Si": 27.04}, "how_its_cells_were_made": "The learned potential PET-MAD-S 1.6 cooled 6 melts of about 100 atoms (starting temperature 3700 to 4300 K) at 100 to 120 K/ps, with its pressure corrected to DFT's, to 45% of their starting temperature, and then to 300 K in a few ps. VASP, in r²SCAN+rVV10 without spin, then relaxed each glass's atoms and volume at 0 K. Springs kept the hot anions from pairing. So fast a quench leaves more disorder than a real glass has, and the composition may really crystallise or unmix.", "caution": "Some of these results are doubtful; see the notes after them.", "cell": "Number 5 of 6. One cell's values scatter about the glass's.", "atoms_in_the_cell": {"Al": 7, "B": 7, "N": 32, "O": 27, "Si": 27}, "structure": {"method": "A learned potential's quench, last relaxed in r²SCAN+rVV10 by our DFT code.", "cubic_cell_side_angstrom": 10.487, "positions_angstrom": {"Al": [[8.06, 0.59, 8.93], [3.38, 7.87, 9.22], [8.81, 8.12, 8.73], [3.82, 1.3, 5.69], [10.4, 4.32, 4.41], [4.7, 4.21, 9.97], [8.83, 0.53, 4.02]], "B": [[2.65, 10.39, 3.67], [9.07, 2.54, 5.83], [5.84, 5.15, 7.45], [2.07, 1.72, 8.15], [3.56, 10.44, 8.45], [5.11, 7.32, 6.26], [4.21, 2.26, 1.18]], "N": [[8.72, 3.63, 4.75], [4.54, 7.73, 4.95], [2.52, 9.52, 8.64], [2.54, 6.64, 8.17], [9.78, 0.38, 8.24], [4.96, 10.31, 8.85], [7.05, 8.76, 4.04], [2.89, 9.73, 2.58], [4.9, 2.17, 2.52], [2.35, 8.05, 0.25], [4.95, 2.42, 10.4], [7.19, 6.27, 0.38], [9.55, 1.26, 5.5], [5.2, 0.26, 4.76], [6.75, 1.8, 8.27], [5.76, 8.52, 6.78], [8.93, 1.49, 10.36], [8.41, 8.59, 1.5], [0.07, 3.54, 0.73], [6.79, 4.26, 6.84], [0.34, 10.07, 0.21], [7.53, 9.34, 8.91], [3.55, 1.41, 7.87], [1.37, 2.01, 9.42], [0.11, 7.96, 8.94], [6.38, 4.08, 3.93], [7.4, 1.51, 3.57], [3.93, 3.04, 5.02], [5.81, 5.06, 8.87], [1.94, 5.0, 1.07], [8.21, 3.98, 9.47], [5.18, 7.76, 9.46]], "O": [[8.1, 6.43, 2.92], [4.5, 5.75, 0.66], [0.25, 6.83, 6.49], [0.11, 5.27, 3.06], [2.96, 7.02, 2.68], [2.86, 2.51, 1.22], [2.83, 5.64, 4.99], [5.73, 7.84, 1.76], [1.78, 7.99, 4.7], [7.64, 6.26, 5.34], [1.21, 3.63, 5.17], [8.17, 3.52, 1.78], [0.65, 5.09, 8.39], [5.12, 6.03, 6.67], [0.56, 8.31, 2.17], [1.37, 1.41, 7.0], [2.48, 0.56, 4.76], [9.82, 0.06, 2.75], [8.99, 2.96, 7.11], [2.95, 4.09, 9.55], [9.54, 7.97, 4.55], [9.79, 6.18, 0.82], [0.34, 9.53, 6.14], [4.0, 4.69, 2.88], [6.11, 10.32, 2.04], [8.17, 6.54, 8.38], [2.85, 4.08, 7.11]], "Si": [[4.77, 3.49, 3.62], [5.66, 7.0, 0.37], [1.26, 8.98, 9.74], [7.28, 4.66, 5.27], [0.01, 0.52, 6.75], [2.71, 4.1, 5.51], [5.96, 8.96, 8.5], [10.43, 0.98, 9.71], [3.27, 5.61, 1.8], [5.84, 0.91, 3.24], [0.8, 6.72, 8.04], [7.63, 3.23, 7.99], [5.19, 1.52, 8.92], [8.08, 7.36, 4.25], [5.62, 9.14, 5.12], [7.45, 5.49, 9.38], [6.85, 8.92, 2.27], [2.3, 4.97, 8.31], [0.32, 5.07, 1.47], [3.09, 7.1, 4.42], [8.44, 6.85, 1.39], [0.37, 8.1, 5.48], [1.75, 3.27, 0.2], [7.66, 3.13, 3.26], [8.93, 3.1, 0.32], [9.99, 9.45, 1.61], [2.16, 8.45, 1.85]]}}, "density": {"method": "The volume that VASP's r²SCAN+rVV10 gave after the learned potential's quench.", "known_error": "It was 4% from the measured density (root mean square) in 45 oxide glasses and dense films.", "g_per_cm3": 2.74}, "thermal_conductivity": {"method": "Calculated by the harmonic theory of Allen and Feldman, in r²SCAN+rVV10 without spin, by our plane-wave PAW DFT code. That relaxed the cell's atoms again at its volume, to 0.003 eV/Å, and found its force constants by perturbation theory, at 500 eV and Γ. They were interpolated to 4×4×4 wavevectors, with the long-ranged forces of the Born charges. A mode's diffusivity sums its couplings to the others by the heat flux, and we gave that sum's delta function a Gaussian's standard deviation of 1.7 meV, which is four spacings of the lower half of the modes. The modes have Bose–Einstein statistics, and the structure is frozen at every temperature. Anharmonicity, the long free paths of sound waves, any electrons' heat and a film's interfaces are left out.", "known_error": "It usually reads low, and it failed its check on films. For about 55 bulk oxide glasses at room temperature, it gave a median 0.8 of the measured value, and 0.65 to 1.1 for eight in ten. About a quarter of those were measured as diffusivities, which we multiplied by our own heat capacities. For 19 oxide and nitride films the median was 0.8 too, but that range was 0.5 to 1.6, and it predicted the changes between one laboratory's films no better than assuming none. In–Zn and In–Ga–Zn oxides read 0.45 to 0.75, and no oxide of Hf or Zr could be checked. Other temperatures are nearly unchecked, and the cold values can be much lower still, as Si₃N₄'s was at 100 K.", "at_300_k_w_per_m_k": 1.17, "along_x_y_and_z_at_300_k_w_per_m_k": [1.24, 1.13, 1.13], "by_temperature_w_per_m_k": {"100 K": 0.473, "150 K": 0.728, "200 K": 0.919, "250 K": 1.06, "300 K": 1.17, "400 K": 1.31, "500 K": 1.4, "600 K": 1.46}}, "dielectric_response": {"method": "Perturbation theory in r²SCAN+rVV10 by our DFT code, on a shifted 2×2×2 mesh, with the ions' part from the harmonic modes at Γ. One soft mode can dominate that part in a cell.", "known_error": "These weren't themselves checked against measurements. In 356 oxide cells both constants were a median 2% above those of a method in VASP, whose static constant erred by about 25% against measured oxides. That one was 1.6 to 1.8 times too high for five of nine films with much La or Zr, and only 0.4 to 0.6 of the four highest measured constants, those of Nb₂O₅, SrTa₂O₆, LaLuO₃ and a bismuth borate.", "electronic_dielectric_constant": 3.25, "static_dielectric_constant": 6.77, "mean_born_charges_e": {"Al": 2.68, "B": 2.04, "N": -2.23, "O": -1.88, "Si": 3.3}}, "notes_on_the_results": {"caution": ["In this cell, as last relaxed in r²SCAN+rVV10 by our DFT code, boron has only two neighbours within 2 Å at 1 of 7 sites. The learned potential's fast quench often leaves such atoms, which a real glass needn't have. In r²SCAN+rVV10, cells with them typically have a harmonic mode at 1,800 to 2,100 cm⁻¹, which cells without them lack."]}, "run_times": ["r²SCAN+rVV10 relaxation, perturbation theory with a field and Allen–Feldman sums in our DFT code (100 atoms): 405 s on 16 vCPUs (AMD EPYC)."]}